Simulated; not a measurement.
{"material": "amorphous SiO₂/largely crystalline HfO₂ with an oxide layer of Dy, at 10.9×10¹⁴ cations/cm²", "family": "thinner and thicker dipole layers between amorphous silica and largely crystalline hafnia", "design": {"dopant": "Dy", "codopant": null, "share": 50, "cations": 12}, "added_cations_1e14_per_cm2": {"Dy": 10.88}, "method": "Learned potentials made this structure. NEP89 quenched the two films, and PET-MAD relaxed them, and then, with every mass set to 25 u, melted the middle of the stack at 5000 K, held it at 3200 K for 4.5 ps, cooled it to 1400 K in 9 ps and then to 100 K, and relaxed it. r²SCAN in our DFT code at 500 eV (PAW, Γ point, dipole correction) then relaxed it for up to 12 steps, towards 0.12 eV/Å. Atoms tagged 0 stayed where the potentials put them, and those tagged 2 moved as one body. The undoped stacks' and crystalline oxides' values were calculated beforehand in our DFT code, with the same PAW files. A threshold shift is the vacuum step of a blank, which is the same stack with a layer of HfO₂, less this stack's. The learned potential is poor for open 4f shells, so it melted Y in place of Dy, and only the DFT relaxation tells the two apart. There Dy is trivalent, with its 4f electrons held in the core, so their levels are left out of the gap. The blank's layer has as many cations as this one. What HSE06 adds to the blank is taken from a blank with eight. No cell was tested for whether bonds still join the silica to the hafnia.", "check_against_measurements": "At this dose the method failed its check. With La, Al and Y, mean shifts from the blank were 0.37 V off, where predicting no shift gives 0.29, though the three came out in the measured order. From the stack with no layer, which wasn't the check's zero, they were 0.20 V off. The measured values were interpolated or scaled from other doses, and the other elements and quantities are unchecked at this one. Measured with Dy alone, in other stacks: about −0.25 V from a 1 nm cap, of which an unknown share reached the interface (Van Elshocht et al., Journal of Vacuum Science and Technology B 27, 209, 2009).", "limits": "There is no silicon channel, gate metal or fixed charge, and the layer was put at the interface by hand. The potentials have no explicit long-range electrostatics. PET-MAD's energies favour large dipoles more than r²SCAN's do, so it probably exaggerates differences between layers. The slab's free faces can set its gap. The melt's height is fixed by an assumed volume for each oxide, which the added thickness mostly repeats.", "note": "This is one small glass. Its step scatters from glass to glass by 0.6 to 1.2 V, depending on the layer, so only the mean of many is a prediction. A state's shares are as our DFT code divides it among the atoms, and another division would give other shares.", "caution": "Some of these results are doubtful; see the notes after them.", "zero_of_the_shifts": "The blank only adds HfO₂ to HfO₂, which should shift nothing, yet its vacuum step lies 0.41 ± 0.05 V from that of the stack with no layer, for an unknown cause. So the zero of these shifts is unsure by about that much, and those from the blank were mostly more negative than the measured ones.", "threshold_shift_of_all_cells_V": {"mean": -0.648, "standard_error": 0.07, "cells": 127, "mean_from_the_stack_with_no_layer": -0.243}, "r2SCAN": {"vacuum_step_hafnia_less_silica_eV": -1.003, "slab_gap_eV": 4.024, "highest_filled_state_shares": {"O": 0.93, "Si": 0.0, "Hf": 0.04, "Dy": 0.04}, "lowest_empty_state_shares": {"O": 0.39, "Si": 0.0, "Hf": 0.61, "Dy": 0.0}, "threshold_shift_V": -0.802, "largest_force_left_eV_per_angstrom": 0.113, "dopants": {"Dy": {"effective_coordination_number": 5.26, "oxygen_bond_angstrom": 2.283, "share_of_its_oxygens_on_Si": 0.38, "share_of_its_oxygens_on_Hf": 0.49}}, "Si_O_Si_bridges": 43, "oxygens_on_one_Si": 10, "O_O_bonds": 0}, "structure_from_the_learned_potentials": {"cell_angstrom": [10.5, 10.5, 30.0], "elements": "O O Si O O O O Si O O O Si O O O Si O Si Si O O O O O O O Si O Si Si O O O Si O O Si O Si O Si O O O O Si O O Si O Si O O O O Si O O Si O O Si Si O O Si Si O Si Si O O O O Hf O O O O O O O O O Hf Hf O Hf Hf O O Hf O Hf O O O Hf O Hf Hf O O O O O O Hf Hf O O O Hf Hf O O Hf O Hf O O Hf O O O Hf O O O O Hf Hf O Hf O O O Hf O O O O Hf Hf O O O O O Dy Dy O O O O Dy O O O O Dy O O Dy Dy Dy Dy O Dy O Dy O Dy Dy", "tags": "100010011000011001001011001001101010111110011001111100111000010011110011221211122212221211122112112121212221221112121211222212211112221121112121111111111111111111111111111111", "positions_angstrom": [[6.273, 9.197, 9.668], [10.329, 9.98, 5.246], [3.38, 1.358, 5.949], [6.757, 5.049, 8.143], [0.527, 9.513, 9.879], [6.169, 8.656, 5.446], [4.841, 9.188, 7.628], [3.247, 8.906, 11.367], [5.918, 7.26, 12.036], [3.032, 5.545, 5.021], [8.821, 7.913, 5.322], [7.364, 7.682, 5.989], [7.902, 3.769, 6.174], [8.043, 7.54, 10.23], [2.924, 2.472, 10.018], [0.332, 0.782, 6.064], [10.494, 8.426, 7.354], [4.072, 2.152, 8.951], [10.331, 9.633, 8.444], [9.469, 2.91, 8.17], [9.248, 4.593, 10.391], [4.723, 3.605, 8.77], [5.17, 5.699, 10.158], [5.099, 0.959, 9.372], [10.488, 4.592, 6.466], [1.016, 7.548, 5.055], [10.169, 3.641, 9.458], [3.54, 8.05, 5.683], [9.413, 3.357, 6.61], [4.651, 6.364, 11.519], [10.471, 5.251, 12.786], [0.295, 0.471, 7.668], [0.301, 2.488, 10.389], [10.304, 8.426, 5.724], [3.351, 7.27, 11.167], [1.853, 0.997, 5.629], [0.722, 10.003, 11.426], [7.819, 8.782, 12.698], [1.755, 2.228, 11.07], [0.168, 2.692, 14.516], [1.651, 3.188, 13.978], [9.912, 2.078, 5.742], [6.963, 6.157, 5.686], [6.543, 3.583, 10.75], [0.859, 4.628, 8.938], [3.625, 4.202, 5.787], [1.872, 6.428, 7.186], [1.686, 8.781, 11.983], [7.628, 8.561, 9.027], [3.538, 9.445, 9.863], [5.914, 4.447, 9.466], [10.008, 10.463, 12.302], [3.558, 1.579, 7.556], [3.666, 2.724, 5.098], [5.957, 3.719, 13.513], [4.909, 9.858, 9.104], [1.846, 0.681, 11.453], [4.324, 0.111, 5.482], [2.386, 6.914, 5.703], [5.187, 4.408, 6.155], [7.48, 7.823, 7.589], [7.549, 7.529, 11.787], [4.714, 9.126, 6.027], [2.556, 3.998, 7.011], [4.859, 5.166, 15.941], [9.14, 4.875, 11.99], [6.833, 3.049, 12.338], [1.873, 3.186, 12.359], [6.7, 4.818, 6.532], [1.29, 4.928, 7.422], [8.45, 3.507, 12.625], [8.735, 9.715, 8.799], [6.467, 5.583, 24.915], [1.217, 8.337, 23.154], [1.375, 5.364, 20.768], [1.209, 5.609, 22.963], [3.145, 6.679, 20.661], [4.832, 4.742, 18.938], [5.294, 1.655, 19.702], [4.721, 8.339, 23.142], [4.72, 0.364, 22.957], [6.468, 0.333, 24.91], [8.32, 0.152, 15.387], [2.965, 5.584, 24.909], [9.97, 9.457, 23.452], [8.216, 1.62, 24.547], [3.058, 4.272, 21.322], [8.216, 6.869, 24.544], [1.242, 0.424, 20.889], [6.51, 4.431, 21.362], [0.846, 5.948, 16.709], [4.717, 1.622, 24.541], [4.716, 3.087, 23.152], [4.611, 0.266, 20.759], [1.194, 3.983, 19.37], [9.967, 8.022, 24.979], [6.888, 7.222, 17.832], [6.655, 8.533, 19.272], [6.465, 8.024, 24.966], [4.791, 5.454, 20.797], [4.717, 6.874, 24.536], [4.572, 9.183, 19.348], [6.465, 2.774, 24.976], [6.549, 9.92, 21.181], [1.213, 3.084, 23.151], [9.964, 5.58, 24.915], [8.223, 8.334, 23.154], [9.982, 8.544, 19.301], [9.962, 4.204, 23.444], [9.964, 2.772, 24.972], [5.162, 0.576, 15.1], [9.899, 4.684, 21.243], [8.041, 5.673, 20.788], [2.964, 4.205, 23.444], [9.954, 9.684, 21.269], [2.97, 8.023, 24.965], [2.834, 5.556, 16.442], [9.97, 0.331, 24.923], [9.775, 3.187, 19.295], [6.443, 9.762, 17.487], [2.964, 2.773, 24.971], [2.97, 9.456, 23.44], [8.223, 0.358, 22.966], [4.718, 5.609, 22.959], [0.823, 7.12, 19.849], [1.215, 1.62, 24.543], [2.972, 0.332, 24.908], [1.239, 9.713, 19.23], [10.046, 2.166, 17.614], [2.822, 7.492, 17.652], [8.365, 0.573, 20.812], [6.467, 4.205, 23.446], [8.214, 3.08, 23.152], [1.214, 6.871, 24.543], [8.042, 2.026, 19.54], [2.686, 2.17, 14.659], [8.214, 5.608, 22.962], [2.715, 8.221, 19.535], [2.787, 3.641, 16.982], [2.851, 9.517, 21.332], [1.212, 0.362, 22.962], [3.584, 1.237, 17.355], [6.474, 9.456, 23.441], [1.135, 8.045, 16.176], [7.85, 5.887, 15.568], [5.96, 8.207, 14.931], [2.75, 7.164, 15.062], [8.496, 7.506, 20.126], [8.366, 9.907, 19.153], [3.597, 2.873, 18.974], [9.98, 5.374, 15.135], [1.893, 4.718, 14.543], [8.375, 4.723, 19.028], [10.219, 1.742, 20.745], [2.838, 1.467, 20.509], [4.314, 9.822, 16.6], [4.11, 5.636, 12.832], [8.062, 6.059, 12.34], [6.556, 2.88, 16.797], [1.897, 9.897, 16.117], [6.626, 5.0, 17.496], [7.0, 1.45, 12.605], [4.213, 9.528, 12.428], [5.935, 6.027, 14.269], [1.548, 1.548, 16.51], [7.768, 8.378, 16.116], [9.037, 1.234, 13.666], [9.901, 8.373, 17.306], [7.713, 1.149, 17.399], [0.139, 7.383, 14.562], [6.012, 9.926, 13.455], [6.141, 6.897, 20.501], [4.752, 2.668, 15.505], [1.91, 6.574, 13.183]]}, "structure_after_r2SCAN": {"cell_angstrom": [10.5, 10.5, 30.0], "elements": "O O Si O O O O Si O O O Si O O O Si O Si Si O O O O O O O Si O Si Si O O O Si O O Si O Si O Si O O O O Si O O Si O Si O O O O Si O O Si O O Si Si O O Si Si O Si Si O O O O Hf O O O O O O O O O Hf Hf O Hf Hf O O Hf O Hf O O O Hf O Hf Hf O O O O O O Hf Hf O O O Hf Hf O O Hf O Hf O O Hf O O O Hf O O O O Hf Hf O Hf O O O Hf O O O O Hf Hf O O O O O Dy Dy O O O O Dy O O O O Dy O O Dy Dy Dy Dy O Dy O Dy O Dy Dy", "tags": "100010011000011001001011001001101010111110011001111100111000010011110011221211122212221211122112112121212221221112121211222212211112221121112121111111111111111111111111111111", "positions_angstrom": [[6.298, 9.162, 9.669], [10.329, 9.98, 5.246], [3.38, 1.358, 5.949], [6.757, 5.049, 8.143], [0.559, 9.466, 9.848], [6.169, 8.656, 5.446], [4.841, 9.188, 7.628], [3.29, 8.895, 11.344], [6.021, 7.39, 11.917], [3.032, 5.545, 5.021], [8.821, 7.913, 5.322], [7.364, 7.682, 5.989], [7.902, 3.769, 6.174], [8.176, 7.584, 10.23], [2.955, 2.329, 9.96], [0.332, 0.782, 6.064], [10.494, 8.426, 7.354], [4.136, 2.123, 8.926], [10.331, 9.633, 8.444], [9.469, 2.91, 8.17], [9.237, 4.539, 10.32], [4.723, 3.605, 8.77], [5.332, 5.73, 10.092], [5.202, 0.953, 9.3], [10.488, 4.592, 6.466], [1.016, 7.548, 5.055], [10.202, 3.602, 9.437], [3.54, 8.05, 5.683], [9.413, 3.357, 6.61], [4.797, 6.41, 11.425], [10.494, 5.145, 12.659], [0.295, 0.471, 7.668], [0.323, 2.421, 10.335], [10.304, 8.426, 5.724], [3.464, 7.268, 11.091], [1.853, 0.997, 5.629], [0.74, 9.909, 11.411], [8.051, 8.475, 12.89], [1.779, 2.145, 10.996], [0.3, 2.633, 14.309], [1.812, 3.031, 13.809], [9.912, 2.078, 5.742], [6.963, 6.157, 5.686], [6.581, 3.47, 10.658], [0.889, 4.603, 8.94], [3.625, 4.202, 5.787], [1.872, 6.428, 7.186], [1.734, 8.697, 11.922], [7.664, 8.56, 9.025], [3.568, 9.495, 9.857], [5.956, 4.406, 9.442], [9.988, 10.307, 12.257], [3.558, 1.579, 7.556], [3.666, 2.724, 5.098], [5.998, 3.506, 13.377], [4.95, 9.852, 9.097], [1.816, 0.628, 11.488], [4.324, 0.111, 5.482], [2.386, 6.914, 5.703], [5.187, 4.408, 6.155], [7.48, 7.823, 7.589], [7.683, 7.427, 11.775], [4.714, 9.126, 6.027], [2.556, 3.998, 7.011], [5.16, 5.024, 15.754], [9.145, 4.75, 11.924], [6.892, 2.875, 12.208], [1.986, 3.186, 12.196], [6.7, 4.818, 6.532], [1.29, 4.928, 7.422], [8.49, 3.366, 12.527], [8.736, 9.741, 8.778], [6.943, 5.259, 24.543], [1.693, 8.013, 22.783], [1.835, 5.059, 20.403], [1.685, 5.285, 22.591], [3.595, 6.35, 20.276], [5.272, 4.404, 18.615], [5.781, 1.238, 19.178], [5.197, 8.014, 22.771], [5.196, 0.039, 22.586], [6.944, 0.008, 24.539], [8.535, 0.014, 15.24], [3.441, 5.26, 24.537], [10.446, 9.132, 23.08], [8.691, 1.296, 24.176], [3.52, 3.952, 20.955], [8.692, 6.544, 24.173], [1.727, 0.139, 20.528], [6.974, 4.115, 20.997], [1.152, 5.74, 16.528], [5.193, 1.297, 24.17], [5.192, 2.763, 22.78], [5.082, -0.053, 20.364], [1.659, 3.673, 19.018], [10.443, 7.697, 24.608], [7.354, 6.996, 17.471], [7.103, 8.243, 18.929], [6.941, 7.7, 24.595], [5.247, 5.136, 20.446], [5.193, 6.549, 24.164], [5.001, 8.847, 19.006], [6.941, 2.45, 24.604], [7.007, 9.622, 20.837], [1.689, 2.76, 22.78], [10.44, 5.255, 24.543], [8.699, 8.009, 22.783], [10.403, 8.273, 18.982], [10.438, 3.879, 23.073], [10.44, 2.448, 24.601], [5.432, 0.397, 14.925], [10.355, 4.369, 20.868], [8.488, 5.373, 20.418], [3.44, 3.881, 23.073], [10.438, 9.38, 20.914], [3.446, 7.699, 24.594], [3.122, 5.325, 16.162], [10.446, 0.007, 24.552], [10.201, 2.911, 18.963], [6.798, 9.499, 17.215], [3.44, 2.449, 24.6], [3.446, 9.132, 23.069], [8.698, 0.034, 22.595], [5.194, 5.284, 22.588], [1.258, 6.84, 19.518], [1.691, 1.296, 24.172], [3.447, 0.008, 24.537], [1.679, 9.438, 18.868], [10.435, 1.905, 17.31], [3.222, 7.271, 17.316], [8.847, 0.282, 20.484], [6.943, 3.881, 23.074], [8.689, 2.756, 22.78], [1.69, 6.546, 24.172], [8.459, 1.797, 19.311], [2.844, 1.956, 14.388], [8.69, 5.284, 22.591], [3.132, 7.924, 19.217], [3.22, 3.382, 16.646], [3.311, 9.199, 20.964], [1.688, 0.038, 22.591], [3.83, 0.914, 17.152], [6.95, 9.132, 23.069], [1.461, 7.818, 15.916], [8.093, 5.679, 15.238], [6.065, 8.1, 14.838], [3.016, 6.918, 14.767], [8.936, 7.222, 19.8], [8.791, 9.654, 18.827], [4.011, 2.573, 18.64], [10.218, 5.154, 14.988], [2.103, 4.544, 14.36], [8.805, 4.456, 18.647], [10.701, 1.424, 20.359], [3.355, 1.173, 20.241], [4.663, 9.48, 16.352], [4.326, 5.562, 12.673], [7.982, 5.87, 12.198], [6.843, 2.694, 16.46], [2.258, 9.625, 15.79], [6.983, 4.79, 17.181], [7.11, 1.278, 12.433], [4.246, 9.52, 12.406], [6.118, 5.947, 14.116], [1.886, 1.213, 16.26], [8.109, 8.261, 15.737], [9.14, 1.196, 13.591], [10.227, 8.164, 16.998], [7.839, 0.944, 17.25], [0.402, 7.162, 14.353], [6.153, 9.772, 13.278], [6.597, 6.562, 20.111], [4.988, 2.494, 15.241], [2.041, 6.367, 12.961]]}, "notes_on_the_results": {"known_limit": "Where our DFT code holds a lanthanide's 4f shell in the core, it uses pslibrary's PAW files with an added f projector. That projector was set by agreement with VASP, so a repeat in VASP isn't wholly independent. "}, "run_times": ["melt and quench of 2 cells with the learned potential PET-MAD, 64 runs (174 atoms): 2,479 to 5,408 s each on 4 vCPUs (AMD EPYC, Intel Xeon).", "r²SCAN relaxation in our DFT code, 127 runs (174 atoms): 151 to 1,354 s each on 16 vCPUs (AMD EPYC, Intel Xeon).", "HSE06 single point in our DFT code, 4 runs (174 atoms): 646 to 1,273 s each on 16 vCPUs (AMD EPYC, Intel Xeon)."]}